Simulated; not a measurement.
{"material": "amorphous Zn₆₁Sn₃₉ oxide", "nominal_atomic_percent": {"O": 58.16, "Sn": 16.32, "Zn": 25.52}, "how_its_cells_were_made": "The learned potential PET-MAD-S 1.6 cooled 6 melts of about 98 atoms (starting temperature 3100 to 3700 K) at 68 to 81 K/ps, with its pressure corrected to DFT's, to 45% of their starting temperature, and then to 300 K in a few ps. VASP, in r²SCAN+rVV10 without spin, then relaxed each glass's atoms and volume at 0 K. Springs kept the hot anions from pairing. So fast a quench leaves more disorder than a real glass has, and the composition may really crystallise or unmix.", "cell": "Number 5 of 6. One cell's values scatter about the glass's.", "atoms_in_the_cell": {"O": 57, "Sn": 16, "Zn": 25}, "structure": {"method": "A learned potential's quench, last relaxed in r²SCAN+rVV10 by our DFT code.", "cubic_cell_side_angstrom": 10.548, "positions_angstrom": {"O": [[5.15, 9.81, 10.17], [2.05, 2.93, 0.07], [1.44, 9.32, 7.62], [2.72, 8.44, 1.79], [10.15, 1.66, 0.99], [8.41, 2.31, 3.68], [3.75, 3.68, 6.13], [10.36, 4.96, 4.07], [8.3, 4.14, 5.83], [2.68, 3.83, 2.68], [9.45, 1.48, 6.17], [8.27, 7.52, 5.29], [3.04, 4.62, 8.96], [4.73, 1.56, 0.81], [3.61, 7.95, 8.99], [2.02, 0.47, 2.27], [0.67, 2.28, 3.73], [5.93, 6.12, 8.6], [2.38, 10.11, 10.31], [1.7, 1.28, 6.25], [5.08, 6.12, 3.05], [7.74, 8.32, 9.82], [0.42, 4.0, 6.49], [7.71, 0.01, 1.55], [5.36, 3.42, 8.49], [3.72, 1.42, 4.57], [8.0, 7.88, 2.5], [4.43, 8.2, 5.03], [7.96, 5.62, 0.35], [7.97, 3.41, 8.53], [5.81, 1.22, 6.37], [10.04, 10.07, 3.66], [7.05, 10.14, 4.69], [10.36, 0.98, 9.01], [5.3, 7.2, 0.79], [2.49, 6.17, 4.22], [2.33, 5.98, 0.91], [0.76, 7.27, 6.03], [7.57, 0.89, 9.15], [10.54, 9.15, 0.83], [3.21, 6.39, 6.68], [8.88, 6.38, 7.86], [5.85, 5.55, 6.0], [9.35, 9.39, 7.12], [10.26, 3.91, 9.28], [7.82, 5.21, 3.07], [3.77, 10.04, 6.7], [4.94, 9.74, 2.68], [5.78, 3.08, 3.71], [0.18, 4.5, 1.37], [0.21, 7.15, 2.8], [6.39, 8.67, 7.48], [3.55, 1.44, 8.54], [0.54, 6.72, 9.51], [1.92, 9.36, 4.46], [7.66, 2.9, 0.72], [5.11, 4.15, 0.52]], "Sn": [[1.3, 4.81, 10.11], [0.93, 9.01, 2.61], [9.34, 4.49, 7.54], [1.87, 0.81, 4.27], [2.52, 8.28, 6.12], [5.56, 7.93, 9.52], [5.56, 9.63, 5.92], [3.73, 1.71, 6.6], [9.81, 3.07, 4.92], [1.41, 5.42, 2.75], [4.47, 5.07, 7.54], [3.91, 2.9, 9.91], [9.04, 2.25, 9.91], [0.18, 0.36, 7.2], [9.08, 6.59, 3.79], [3.75, 10.29, 1.2]], "Zn": [[6.84, 1.63, 4.6], [1.27, 2.58, 1.82], [7.94, 9.66, 8.4], [6.77, 4.52, 4.59], [9.14, 0.95, 2.53], [5.97, 2.94, 1.81], [6.47, 0.57, 0.2], [4.37, 6.16, 4.85], [10.5, 7.72, 7.69], [8.91, 9.41, 5.15], [6.81, 9.42, 2.85], [4.29, 7.91, 2.89], [6.68, 4.59, 9.81], [1.52, 5.47, 5.84], [4.19, 5.61, 1.35], [0.68, 0.29, 0.06], [2.18, 7.8, 10.36], [9.07, 6.73, 9.84], [3.87, 3.37, 4.06], [7.18, 6.81, 6.85], [6.77, 6.45, 1.8], [8.64, 8.92, 0.92], [6.71, 2.11, 7.82], [3.31, 9.92, 8.66], [8.79, 4.29, 1.59]]}}, "density": {"method": "The volume that VASP's r²SCAN+rVV10 gave after the learned potential's quench.", "known_error": "It was 4% from the measured density (root mean square) in 45 oxide glasses and dense films.", "g_per_cm3": 6.29}, "thermal_conductivity": {"method": "Calculated by the harmonic theory of Allen and Feldman, in r²SCAN+rVV10 without spin, by our plane-wave PAW DFT code. That relaxed the cell's atoms again at its volume, to 0.003 eV/Å, and found its force constants by perturbation theory, at 500 eV and Γ. They were interpolated to 4×4×4 wavevectors, with the long-ranged forces of the Born charges. A mode's diffusivity sums its couplings to the others by the heat flux, and we gave that sum's delta function a Gaussian's standard deviation of 1 meV, which is four spacings of the lower half of the modes. The modes have Bose–Einstein statistics, and the structure is frozen at every temperature. Anharmonicity, the long free paths of sound waves, any electrons' heat and a film's interfaces are left out.", "known_error": "It usually reads low, and it failed its check on films. For about 55 bulk oxide glasses at room temperature, it gave a median 0.8 of the measured value, and 0.65 to 1.1 for eight in ten. About a quarter of those were measured as diffusivities, which we multiplied by our own heat capacities. For 19 oxide and nitride films the median was 0.8 too, but that range was 0.5 to 1.6, and it predicted the changes between one laboratory's films no better than assuming none. In–Zn and In–Ga–Zn oxides read 0.45 to 0.75, and no oxide of Hf or Zr could be checked. Other temperatures are nearly unchecked, and the cold values can be much lower still, as Si₃N₄'s was at 100 K.", "at_300_k_w_per_m_k": 0.869, "along_x_y_and_z_at_300_k_w_per_m_k": [0.839, 0.842, 0.925], "by_temperature_w_per_m_k": {"100 K": 0.489, "150 K": 0.642, "200 K": 0.747, "250 K": 0.819, "300 K": 0.869, "400 K": 0.929, "500 K": 0.961, "600 K": 0.98}}, "dielectric_response": {"method": "Perturbation theory in r²SCAN+rVV10 by our DFT code, on a shifted 2×2×2 mesh, with the ions' part from the harmonic modes at Γ. One soft mode can dominate that part in a cell.", "known_error": "These weren't themselves checked against measurements. In 356 oxide cells both constants were a median 2% above those of a method in VASP, whose static constant erred by about 25% against measured oxides. That one was 1.6 to 1.8 times too high for five of nine films with much La or Zr, and only 0.4 to 0.6 of the four highest measured constants, those of Nb₂O₅, SrTa₂O₆, LaLuO₃ and a bismuth borate.", "electronic_dielectric_constant": 4.36, "static_dielectric_constant": 15.0, "mean_born_charges_e": {"O": -2.09, "Sn": 4.0, "Zn": 2.2}}, "run_times": ["r²SCAN+rVV10 relaxation, perturbation theory with a field and Allen–Feldman sums in our DFT code (98 atoms): 583 s on 16 vCPUs (AMD EPYC)."]}